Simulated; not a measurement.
{"formula": "CsTmZnTe3", "space_group": "Cmcm", "property": "the gap's shift by zero-point motion and by warming, and its slope", "method": {"name": "the gap with temperature, starting from the crystal as relaxed in r²SCAN+rVV10", "program": "VASP 6.6.1; our DFT code; the learned potential PET-OMat", "settings": {"functional": "r2SCAN"}, "run_in": "r²SCAN", "in_general": "Second-order perturbation theory (Allen, Heine and Cardona, non-adiabatic) shifts the ground state's band edges by PBEsol's or r²SCAN's harmonic phonons, corrected for long polar waves. Thermal expansion comes from a learned potential, which relaxes the crystal itself, and its effect from the ground state's method. Anharmonicity, spin–orbit coupling and excitons are omitted. PBE's zero-point shifts mostly lie within 25% of measured ones (Miglio and others, 2020), and slopes are usually too gentle. A run that names no functional takes r²SCAN where the tool allows that for the crystal, and otherwise PBEsol. In our tests on 15 crystals, r²SCAN's zero-point shifts were 40% over measured ones at the median. PBEsol's shifts are ABINIT's or Quantum ESPRESSO 7.5's, with our own pseudopotentials. r²SCAN's are VASP's, from displaced supercells. Our scripts join the sums and work out α, the expansion, supercells' force constants and, outside ABINIT, the longest waves.", "caveats": ["Its expansion is a learned potential's. Such potentials' expansions are typically 10 to 20% off measurement, and they often err on which axis expands more.", "Our PAW files hold the 4f electrons of Tm in the core, as those of a trivalent ion, so its 4f moments and levels are left out unless a method treats that shell by name."]}, "values": {"zero-point_shift_of_the_gap_with_r²SCAN's_phonons_in_meV": null, "shift_of_the_gap_at_300_K_from_the_static_crystal's_with_r²SCAN's_phonons_in_meV": null, "change_of_the_gap_with_temperature_near_300_K_with_r²SCAN's_phonons_in_meV/K": null, "change_of_the_gap_with_temperature_near_300_K_at_a_fixed_lattice_with_r²SCAN's_phonons_in_meV/K": -0.378, "zero-point_shift_of_the_gap_at_a_fixed_lattice_with_r²SCAN's_phonons_in_meV": -69, "shift_of_the_gap_at_300_K_at_a_fixed_lattice_with_r²SCAN's_phonons_in_meV": -158, "band_gap_at_300_K_with_r²SCAN's_phonons_in_eV": null, "Fröhlich_coupling_α_of_the_more_strongly_coupled_carrier_with_r²SCAN's_phonons": 1.6}, "structure": {"cell": {"a": 4.346, "b": 16.742, "c": 11.509}, "sites": [["Cs", "4c", 0, 0.2549, 0.25], ["Tm", "4a", 0, 0, 0], ["Zn", "4c", 0, 0.5401, 0.25], ["Te", "4c", 0, 0.9419, 0.25], ["Te", "8f", 0, 0.3784, 0.5547]], "relaxed_in": "r²SCAN+rVV10", "starting_structure": "a measured one from the Crystallography Open Database"}, "notes_on_the_results": {"notes": ["The gap with temperature, by the non-adiabatic theory of Allen, Heine and Cardona in VASP, with r²SCAN's electrons and harmonic phonons in the ground state's own cell. Between the ground state's band edges this calculation has a gap of 1.74 eV.", "At a fixed lattice, zero-point motion moves the valence edge (at Γ) by +33 meV and the conduction edge (at Γ) by −36, and so the gap by −69. At 300 K these are +70, −88 and −158 meV.", "For comparison, the long-range field of polar phonons alone would bind a hole by 26 meV (α = 1.6, with ⟨√m⟩² = 0.53 electron masses), and an electron by 27 meV (α = 1.6, with ⟨√m⟩² = 0.56 electron masses). That is Fröhlich's αħω, with ε∞ = 6.1, ε₀ = 11.2 and a mean polar phonon of 17 meV. The Born charges and ε∞ are by perturbation theory in our DFT code, with r²SCAN.", "The phonons' mean energy is 12 meV. The atoms' root mean square displacements along one axis at 0 and 300 K are, in pm: Zn 5.1 and 13.2; Te 4.1 and 11.6; Cs 5.0 and 15.7; Tm 3.8 and 11.5.", "The thermal expansion is by the quasi-harmonic approximation to first order, in the learned potential PET-OMat, on a structure that the potential relaxed and DFT didn't. Put on the ground state's own cell, it changes the volume by +0.32% at 0 K and +1.89% at 300 K, by which temperature it has changed a by +0.66%, b by +0.48% and c by +0.74%. In r²SCAN+rVV10 that moves the gap by +8 and +35 meV, with a slope of +0.097 meV/K near 300 K. Such potentials' expansions are typically 10 to 20% off measurement, and they often err on which axis expands more. No other learned potential that this tool uses knows all its elements, to check that by.", "At a fixed lattice, the gap changes by −0.378 meV/K near 300 K. With the expansion's +8 and +35 meV, its shifts at 0 and 300 K would be −61 and −124 meV, with a slope of −0.281 meV/K, but those totals count as no value.", "The phonons were calculated in one supercell, of 72 atoms and with one wave vector for its electrons, and interpolated to a mesh of 18×18×8, with a correction for longer polar waves. Halving that mesh moves the shifts at 0 and 300 K by 19 and 18 meV, and the slope by 0.01 meV/K. Another valley lies close to the conduction edge, and may shift differently. The sum's broadening, of 20 meV, makes the polar phonons' part of the slope a tenth or two too steep. Spin–orbit coupling is left out, which with Te can change an edge and its shift."]}, "run_times": {"this_calculation": ["Our DFT code, r²SCAN single point (12 atoms, 48 k-points): 8 s on 4 vCPUs (AMD EPYC).", "Our DFT code, r²SCAN DFPT permittivity and Born charges with their ground state (12 atoms, 48 k-points, 768-point k-mesh for the field's response in a reduced basis): 4.7 min on 16 vCPUs (AMD EPYC).", "The learned potential PET-OMat, relaxation, and quasi-harmonic phonons in supercells (12-atom unit cell): 98 s on 4 vCPUs (AMD EPYC).", "Our DFT code, r²SCAN+rVV10 single point, 4 runs (12 atoms, 120 k-points): 13 to 15 s each on 4 vCPUs (AMD EPYC), summing to 55 s.", "Our DFT code, r²SCAN+rVV10 single point with band energies, 4 runs (12 atoms, 24 k-points, bands at 54 k-points): 7 to 11 s each on 16 vCPUs, summing to 35 s.", "Our DFT code, r²SCAN+rVV10 single point with band energies, 2 runs (12 atoms, 24 k-points, bands at 4 k-points): 10 to 28 s each on 4 vCPUs."]}}